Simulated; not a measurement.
{"formula": "Nb2WSi6", "space_group": "C222", "property": "electric field gradients and quadrupole couplings", "method": {"name": "r²SCAN", "program": "dft", "known_error": "In our tests on 74 crystals, 83 quadrupole couplings of various elements lay typically 10% from the measured ones, and within 25% four times in five, though small ones can be far off."}, "notes": ["The gradients are for atoms at rest. Vzz is the tensor's principal value of largest size. A coupling is the size of eQVzz/h, for the isotope's tabulated quadrupole moment Q (Stone, IAEA, INDC(NDS)-0833, 2021). A site's number counts its element's sites in the structure's order.", "Spin–orbit coupling is left out, which can move the gradients at and beside W. In our tests it moved some heavy elements' by next to nothing, and Bi's in Bi₂Se₃ by over half.", "We haven't compared a gradient at W with measurement, so the known error doesn't cover it."], "caution": "Some of these results are doubtful; see the notes after them.", "values": {"sites": {"Nb": {"Vzz_1e21_V_per_m2": -3.82, "asymmetry": 0.11, "Vzz_axis": "at 59° to its shortest bond (to Si)", "isotope": "93Nb", "quadrupole_coupling_size_MHz": 29.5, "highest_NQR_line_MHz": 4.92}, "W": {"Vzz_1e21_V_per_m2": 7.26, "asymmetry": 0.7}, "Si1": {"Vzz_1e21_V_per_m2": -3.18, "asymmetry": 0.3}, "Si2": {"Vzz_1e21_V_per_m2": -2.03, "asymmetry": 0.92}}}, "structure": {"cell": {"a": 4.718, "b": 8.244, "c": 6.534}, "sites": [["Nb", "4k", 0.25, 0.25, 0.6668], ["W", "2a", 0, 0, 0], ["Si", "4g", 0, 0.3396, 0], ["Si", "8l", 0.2395, 0.4215, 0.3315]], "relaxed_in": "r²SCAN", "starting_structure": "a calculated one from the Alexandria database"}, "ground_state": {"method": "r²SCAN", "program": "dft", "energy_above_hull_meV_per_atom": 22, "magnetic_order": "none"}, "notes_on_the_results": {"notes": ["Among the atoms of Nb, Vzz lies along 2 different directions.", "By Löwdin's projections, Nb's d orbitals hold 4.71 electrons, and dxy + dx²−y² − (dxz + dyz)/2 − dz² is −0.12, with z along the axis of Vzz. These counts move charge from anions to cations, so they compare only between sites with like neighbours, and to about 0.03 electron. A positive imbalance makes Vzz more positive, but uneven p orbitals, which aren't counted, often outweigh it.", "At W, Si1 and Si2, a coarser mesh of k-points may change the gradient by up to a quarter, or by 0.04 × 10²¹ V/m² where it is small.", "Where the asymmetry is near 1, Vzz's sign and axis say little."]}, "run_times": {"this_property": ["r²SCAN single point with electric field gradients, 2 runs (9 atoms): 12 s (1,512 k-points) and 22 s (3,200 k-points) on 16 vCPUs (AMD EPYC).", "r²SCAN single point (9 atoms, 756 k-points): 32 s on 4 vCPUs (AMD EPYC).", "Together these used 11 vCPU-minutes."]}}